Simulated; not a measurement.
{"formula": "C3H7N3O4S", "space_group": "P2_1/c", "property": "band gap", "method": {"name": "HSE06, without phonons or spin–orbit coupling, but for the values that name the coupling", "program": "dft", "known_error": "In our tests on crystals of molecules or rare-gas atoms, HSE06's gap was 2 to 4.6 eV narrower than our G₀W₀'s and 3.8 narrower than one measured band gap, though 0.3 above one edge of absorption."}, "notes": ["Coordinates of k are in the reciprocal axes of the conventional cell."], "values": {"band_gap_eV": 6.31, "gap_type": "direct", "valence_top_at": "zone-boundary point k = (0.5, 0, 0)", "conduction_bottom_at": "zone-boundary point k = (0.5, 0, 0)", "least_direct_gap_eV": 6.31, "band_gap_with_spin_orbit_eV": 6.31}, "structure": {"cell": {"a": 5.437, "b": 12.007, "c": 10.5, "beta": 108.24}, "sites": [["C", "4e", 0.028, 0.0146, 0.308], ["C", "4e", 0.028, 0.6077, 0.641], ["C", "4e", 0.2696, 0.0339, 0.2638], ["H", "4e", 0.1015, 0.736, 0.5286], ["H", "4e", 0.0799, 0.5018, 0.915], ["H", "4e", 0.1088, 0.5837, 0.2193], ["H", "4e", 0.2192, 0.1354, 0.7469], ["H", "4e", 0.2935, 0.1203, 0.2398], ["H", "4e", 0.3318, 0.5448, 0.586], ["H", "4e", 0.4457, 0.0053, 0.34], ["O", "4e", 0.2309, 0.2388, 0.4294], ["O", "4e", 0.331, 0.6786, 0.9912], ["O", "4e", 0.427, 0.6301, 0.4418], ["O", "4e", 0.4482, 0.2151, 0.6747], ["N", "4e", 0.0417, 0.1904, 0.9503], ["N", "4e", 0.0873, 0.0851, 0.7683], ["N", "4e", 0.2149, 0.5361, 0.6439], ["S", "4e", 0.4938, 0.7472, 0.4435]], "relaxed_in": "r²SCAN+rVV10", "starting_structure": "a measured one from the Crystallography Open Database"}, "ground_state": {"method": "r²SCAN+rVV10", "program": "dft", "energy_above_hull_meV_per_atom": 248, "band_gap_eV": 5.22, "magnetic_order": "none"}, "notes_on_the_results": {"notes": ["Spin–orbit coupling doesn't change the gap in r²SCAN on this structure, and so is taken not to change HSE06's."]}, "run_times": {"this_property": ["HSE06 single point with band energies (72 atoms, 12 k-points, bands at 6 k-points): 38 s on 32 vCPUs (Intel Xeon).", "r²SCAN single point, 2 runs (72 atoms): 9 s (20 k-points) and 11 s (60 k-points) on 16 vCPUs (AMD EPYC).", "r²SCAN single point with band energies, 3 runs (72 atoms, 20 k-points): from 14 s (bands at 37 k-points) to 42 s (bands at 67 k-points) on 16 vCPUs, summing to 84 s.", "r²SCAN+SOC single point with band energies (72 atoms, 20 k-points, with a search for the band edges over many further k-points): 26 s on 16 vCPUs (AMD EPYC).", "Together these used 55 vCPU-minutes.", "Of these, the runs added for a study of the band edges with spin–orbit coupling (methods run: r²SCAN, r²SCAN+SOC) used 35 vCPU-minutes.", "A calculation may also rest on runs that weren't added for it."]}}